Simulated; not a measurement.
{"formula": "Zr3Ti4", "space_group": "P6_3/m", "property": "electric field gradients and quadrupole couplings", "method": {"name": "r²SCAN", "program": "dft", "known_error": "In our tests on 74 crystals, 83 quadrupole couplings of various elements lay typically 10% from the measured ones, and within 25% four times in five, though small ones can be far off."}, "notes": ["The gradients are for atoms at rest. Vzz is the tensor's principal value of largest size. A coupling is the size of eQVzz/h, for the isotope's tabulated quadrupole moment Q (Stone, IAEA, INDC(NDS)-0833, 2021). A site's number counts its element's sites in the structure's order."], "caution": "Some of these results are doubtful; see the notes after them.", "structure": {"cell": {"a": 8.175, "c": 4.83}, "sites": [["Zr", "6h", 0.4611, 0.0955, 0.25], ["Ti", "2c", "1/3", "2/3", 0.25], ["Ti", "6h", 0.0474, 0.8239, 0.25]], "relaxed_in": "r²SCAN", "starting_structure": "a calculated one from the Open Quantum Materials Database"}, "values": {"sites": {"Zr": {"Vzz_1e21_V_per_m2": 5.35, "asymmetry": 0.59, "isotope": "91Zr", "quadrupole_coupling_size_MHz": 22.8, "highest_NQR_line_MHz": 6.45}, "Ti1": {"Vzz_1e21_V_per_m2": 2.96, "asymmetry": 0.0, "Vzz_axis": "along c", "isotope": "49Ti", "quadrupole_coupling_size_MHz": 17.7, "highest_NQR_line_MHz": 3.79}, "Ti2": {"Vzz_1e21_V_per_m2": 0.67, "asymmetry": 0.58, "Vzz_axis": "along c", "isotope": "49Ti", "quadrupole_coupling_size_MHz": 3.98, "highest_NQR_line_MHz": 0.823}}}, "ground_state": {"method": "r²SCAN", "program": "dft", "energy_above_hull_meV_per_atom": 50, "magnetic_order": "none"}, "notes_on_the_results": {"notes": ["At Zr, a coarser mesh of k-points may change the gradient by up to a quarter, or by 0.04 × 10²¹ V/m² where it is small."]}, "run_times": {"this_property": ["r²SCAN single point with electric field gradients, 2 runs (14 atoms): 10 s (360 k-points) and 13 s (832 k-points) on 16 vCPUs (AMD EPYC)."]}}